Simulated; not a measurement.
{"formula": "Sr3CuN2", "space_group": "C2/c", "property": "relaxed structure and formation energy", "method": {"name": "r²SCAN", "program": "dft", "known_error": "On compounds other than oxides and halides in our tests, it missed measured formation enthalpies by 0.06 eV per atom and volumes by 1.6% on average. Its competing phases and elements may have used any of our builds. Put on one zero, their energies agreed within 0.13 meV per atom in nine of ten, but about one magnetic run in fifty ended in another state."}, "notes": ["A learned potential took the relaxation's first steps, and DFT finished it. No distortion of lower symmetry was looked for, except any that an order of spins or orbitals brings, so the crystal may be unstable against one.", "In our tests the cohesive energies of 22 transition metals missed by 0.4 eV per atom on average, and a compound carries its elements' errors in proportion.", "A label such as Sr1 counts that element's sites, in the structure's order.", "The formation energy is relative to fcc Sr (ferromagnetic in r²SCAN, unlike the real metal; the moments lower that metal by about 8 meV per Sr atom), fcc Cu and N₂ molecules.", "Our list of phases has no other structure of this formula, so none was compared.", "r²SCAN can choose the wrong magnetic order, or give one to a crystal that really has none."], "values": {"formation_energy_eV_per_atom": -0.518, "energy_above_hull_meV_per_atom": 98, "cohesive_energy_eV_per_atom": 3.66, "band_gap_eV": 0.18, "gap_is_direct": false, "least_direct_gap_eV": 0.35, "density_g_per_cm3": 4.48, "volume_Å3_per_atom": 21.9, "magnetic_order": "antiferromagnetic", "kind_of_order_is_decided_in_this_method": true, "net_moment_μB_per_formula_unit": 0.0, "dimensions_of_bonding": 3, "is_polar": false, "nearest_neighbours_Å": {"Cu–N": 1.89, "Sr–N": 2.55}, "neighbours": {"Sr1": "4 N (2 at 2.70 and 2 at 2.84 Å) [SrN₄ tetrahedron, angles 94 to 125°]", "Sr2": "3 N (1 at 2.55, 1 at 2.58 and 1 at 2.67 Å) [SrN₃, with angles of 96, 127 and 135°]", "Cu": "2 N at 1.89 Å (180° apart)", "N": "1 Cu at 1.89 Å and 5 Sr at 2.55 to 2.84 Å [NCuSr₅ octahedron, uneven bonds, angles 81 to 98°]"}, "shortest_distances_of_other_pairs_Å": {"Sr–Cu": 3.02, "Sr–Sr": 3.42, "Cu–Cu": 3.76}, "lowest_mixture_of_other_formulas": [{"formula": "Sr6Cu3N5", "space_group": "P4_2mc", "share_of_atoms": 0.594, "formation_energy_eV_per_atom": -0.617, "structure_is_from": "the Materials Project"}, {"formula": "Sr2N", "space_group": "R-3m", "share_of_atoms": 0.364, "formation_energy_eV_per_atom": -0.683, "structure_is_from": "the Materials Project"}, {"formula": "SrCu13", "space_group": "Fm-3c", "share_of_atoms": 0.042, "formation_energy_eV_per_atom": -0.031, "structure_is_by_analogy": true}], "energy_above_that_mixture_meV_per_atom": 98}, "structure": {"cell": {"a": 12.398, "b": 5.917, "c": 7.523, "beta": 107.76}, "sites": [["Sr", "4e", 0, 0.4753, 0.25], ["Sr", "8f", 0.2051, 0.037, 0.8411], ["Cu", "4a", 0, 0, 0], ["N", "8f", 0.1085, 0.2343, 0.0527]], "relaxed_in": "r²SCAN", "before_relaxation": {"source": "a calculated one from the Alexandria database", "space_group": "C2/c", "cell": {"a": 12.527, "b": 5.911, "c": 7.585, "beta": 107.76}, "sites": [["Sr", "4e", 0, 0.4797, 0.25], ["Sr", "8f", 0.2063, 0.0329, 0.8455], ["Cu", "4a", 0, 0, 0], ["N", "8f", 0.1106, 0.2337, 0.0573]]}}, "notes_on_the_results": {"notes": ["The hull is built from a list of measured and predicted phases of these elements, in the same method. Most of those were relaxed by a learned potential and then loosely by DFT, which in a few left the potential's cell as it was. Unlike the crystal, the competing phases and elements weren't searched for opposed orders of spins that no one atom holds, which could lower some of them.", "Through its 4 N, Sr1 shares edges with 2 Sr, and corners with 12 Sr (Sr–N–Sr 89 to 178°). Through its 3 N, Sr2 shares an edge with 1 Sr, and corners with 10 Sr (Sr–N–Sr 86 to 178°). That count leaves out Cu.", "Each spin is spread over several atoms or lies between them. The spin density's absolute value adds up to 0.72 μB per formula unit, and the moments within atomic spheres, without their signs, to 0.08. The state that counts as parallel spins has a net moment of 0.80 μB per formula unit.", "The band gap is indirect, from the zone-boundary point k = (0.5, 0.5, 0) to Γ. The least direct gap lies at the zone-boundary point k = (0.5, 0.5, 0). Here k is in the reciprocal axes of the conventional cell."]}, "run_times": {"relaxation_and_ground_state": ["The learned potential PET-MAD, first guess at the structure, which DFT may not use (12 atoms): 10 s on 4 vCPUs (AMD EPYC).", "r²SCAN single point, 2 runs (12 atoms): 13 s (135 k-points, light settings) and 17 s (36 k-points, spin-polarised) on 4 vCPUs.", "r²SCAN single point, 10 runs: from 6 s (12 atoms, 135 k-points, spin-polarised, light settings) to 37 s (24 atoms, 72 k-points, spin-polarised, light settings) on 16 vCPUs (AMD EPYC), summing to 2.9 min.", "r²SCAN relaxation, 2 runs (12 atoms): 13 s (162 k-points, 4 steps) and 22 s (180 k-points, spin-polarised, 5 steps) on 16 vCPUs (AMD EPYC).", "r²SCAN single point, 24 runs (spin-polarised): from 14 s (12 atoms, 72 k-points, light settings) to 5.5 min (12 atoms, 384 k-points) on 4 vCPUs (Intel Xeon), summing to 34 min.", "r²SCAN single point, 2 runs (24 atoms, 192 k-points, spin-polarised): 57 s to 1.8 min each on 16 vCPUs (Intel Xeon).", "r²SCAN relaxation (12 atoms, 384 k-points, spin-polarised, 4 steps): 61 s on 16 vCPUs (Intel Xeon).", "r²SCAN single point with band energies (12 atoms, 384 k-points, bands at 244 k-points, spin-polarised): 6.3 min on 16 vCPUs (Intel Xeon).", "r²SCAN single point with band energies (12 atoms, 384 k-points, bands at 29 k-points, spin-polarised): 5.7 min on 4 vCPUs (Intel Xeon).", "Together these used 6.3 vCPU-hours."]}}